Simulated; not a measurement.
{"formula": "Ba3Zn2Ga", "space_group": "C2/c", "property": "relaxed structure and formation energy", "method": {"name": "r²SCAN", "program": "dft", "known_error": "On alloys and other crystals with few anions or none in our tests, it missed measured formation enthalpies by 0.05 eV per atom and volumes by 1.5% on average. Its competing phases and elements may have used any of our builds. Put on one zero, their energies agreed within 0.13 meV per atom in nine of ten, but about one magnetic run in fifty ended in another state."}, "notes": ["A learned potential took the relaxation's first steps, and DFT finished it. No distortion of lower symmetry was looked for, except any that an order of spins or orbitals brings, so the crystal may be unstable against one.", "The states at the Fermi level are averaged over about 0.1 eV.", "A label such as Ba1 counts that element's sites, in the structure's order."], "caution": "Some of these results are doubtful; see the notes after them.", "structure": {"cell": {"a": 10.768, "b": 11.045, "c": 7.118, "beta": 101.04}, "sites": [["Ba", "4e", 0, 0.098, 0.25], ["Ba", "8f", 0.169, 0.4006, 0.0882], ["Zn", "8f", 0.1655, 0.2884, 0.5814], ["Ga", "4e", 0, 0.79, 0.25]], "relaxed_in": "r²SCAN", "before_relaxation": {"source": "a calculated one from the Alexandria database", "space_group": "C2/c", "cell": {"a": 10.787, "b": 11.362, "c": 7.086, "beta": 101.86}, "sites": [["Ba", "4e", 0, 0.0999, 0.25], ["Ba", "8f", 0.1684, 0.3982, 0.0866], ["Zn", "8f", 0.1651, 0.2945, 0.5813], ["Ga", "4e", 0, 0.797, 0.25]]}}, "values": {"formation_energy_eV_per_atom": null, "cohesive_energy_eV_per_atom": 2.27, "band_gap_eV": 0.0, "states_at_fermi_level_per_eV_per_atom": 0.48, "unenhanced_sommerfeld_coefficient_mJ_per_K2_per_mol_of_atoms": 1.13, "density_g_per_cm3": 4.9, "volume_Å3_per_atom": 34.62, "magnetic_order": "antiferromagnetic", "kind_of_order_is_decided_in_this_method": true, "net_moment_μB_per_formula_unit": 0.0, "dimensions_of_bonding": 3, "is_polar": false, "nearest_neighbours_Å": {"Zn–Ga": 2.49, "Zn–Zn": 2.49, "Ba–Zn": 3.39}, "neighbours": {"Ba1": "4 Zn (2 at 3.40 and 2 at 3.79 Å), 3 Ga (1 at 3.40 and 2 at 3.77 Å) and 6 Ba (2 at 4.08, 2 at 4.15 and 2 at 4.17 Å)", "Ba2": "5 Zn at 3.39 to 3.81 Å, 2 Ga at 3.44 and 3.74 Å and 6 Ba at 4.07 to 4.23 Å", "Zn": "1 Zn at 2.49 Å, 1 Ga at 2.49 Å (Zn–Zn–Ga 140°) and 7 Ba at 3.39 to 3.81 Å", "Ga": "2 Zn at 2.49 Å (139° apart) and 7 Ba at 3.40 to 3.77 Å"}, "energy_above_hull_meV_per_atom": null}, "notes_on_the_results": {"notes": ["The energy above the hull has no value, since the competing phases weren't searched for spins that no one atom holds, which could lower them too. Nor were the elements, so the formation energy, which such spins could change by much of its size, has no value either.", "The spin density's absolute value adds up to 1.09 μB per formula unit, and the moments within atomic spheres, without their signs, to 0.18. Before it's relaxed, this state lies 3.0 meV per atom below the one without spin, and 3.0 on a finer k-mesh. DFT often gives a metal weak moments that the real one lacks, so this one's may not be real.", "The lowest ferromagnetic state lies 3.0 meV per atom above this one, with the full k-points and before either is relaxed.", "In its magnetic order, a distortion shifts atoms by up to 0.02 Å, which is averaged out in the structure that is given."]}, "run_times": {"relaxation_and_ground_state": ["The learned potential PET-MAD, first guess at the structure, which DFT may not use (12 atoms): 16 s on 4 vCPUs (AMD EPYC).", "r²SCAN single point, 22 runs: from 16 s (12 atoms, 80 k-points, light settings) to 9.2 min (12 atoms, 288 k-points, spin-polarised) on 4 vCPUs, summing to 74 min.", "r²SCAN single point, 14 runs: from 16 s (12 atoms, 80 k-points, spin-polarised, light settings) to 4.2 min (24 atoms, 270 k-points, spin-polarised) on 16 vCPUs, summing to 20 min.", "r²SCAN relaxation, 3 runs (spin-polarised): from 43 s (12 atoms, 120 k-points, 4 steps) to 5.8 min (24 atoms, 144 k-points, 5 steps) on 16 vCPUs, summing to 7.4 min.", "r²SCAN single point with band energies (24 atoms, 144 k-points, bands at 184 k-points, spin-polarised): 8.1 min on 16 vCPUs (Intel Xeon).", "Together these used 15 vCPU-hours."]}}